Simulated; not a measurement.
{"formula": "CsTiF4", "space_group": "P4/nmm", "property": "dielectric response", "method": {"name": "r²SCAN+U (U = 1.4 eV on Ti) finite displacements for the vibrations and the Born charges, by forces and Berry phases, and HSE06 perturbation theory for the electronic permittivity, at 0 K, in its magnetic order", "program": "dft", "known_error": "In our tests of this method on magnetic insulators in which HSE06 gave a value, most of them with a U, the electronic permittivity was typically 5% from the measured one (12 crystals, whose mean errors reached 10%), and the static one typically 7% (15, many measured at room temperature, whose mean errors reached 21%)."}, "notes": ["Perturbation theory here doesn't take r²SCAN with spin, so the electronic permittivity is HSE06's, on the same structure.", "The indices and the reflectance, at normal incidence, hold well below the gap and above the vibrations, and the polarisability is by Clausius and Mossotti's relation. A single permittivity is a mean over directions, and the single index and the reflectance follow from the mean electronic permittivity. The principal indices are listed lowest first, and the birefringence is their spread.", "Tensors have x along a and y in the plane of a and b, and a Born tensor is that of the atom at its site's listed position, with a row for each direction of the field. An element's sites are numbered in the structure's order.", "The listed frequencies are harmonic, at Γ and transverse, with each degenerate set given once. Stability away from Γ wasn't calculated.", "The remaining notes are on the crystal's structure and ground state.", "In our tests on five chlorides and bromides, the gap in r²SCAN with a U was up to 1.5 eV too narrow. We have tested no fluoride, whose gap may be several eV too narrow.", "r²SCAN+U can choose the wrong magnetic order, or give one to a crystal that really has none.", "A U can give moments to a compound with one d electron that really has none, as it does the metal SrVO₃, and VO₂, whose ions really pair."], "caution": "Some of these results are doubtful; see the notes after them.", "values": {"static_permittivity": 8.04, "electronic_permittivity": 2.29, "ionic_permittivity": 5.75, "refractive_index": 1.51, "principal_refractive_indices": [1.505, 1.505, 1.529], "birefringence": 0.024, "reflectance_below_the_gap": 0.042, "electronic_polarisability_Å3_per_formula_unit": 7.43, "static_permittivity_tensor": [[7.77, 0, 0], [0, 7.77, 0], [0, 0, 8.58]], "electronic_permittivity_tensor": [[2.27, 0, 0], [0, 2.27, 0], [0, 0, 2.34]], "born_charges_e": [{"site": "Cs1", "mean": 1.36, "tensor": [[1.35, 0, 0], [0, 1.35, 0], [0, 0, 1.38]]}, {"site": "Cs2", "mean": 1.39, "tensor": [[1.31, 0, 0], [0, 1.31, 0], [0, 0, 1.54]]}, {"site": "Ti", "mean": 3.55, "tensor": [[3.37, 0.03, -0.05], [0.03, 3.37, -0.05], [0.04, 0.04, 3.91]]}, {"site": "F1", "mean": -1.23, "tensor": [[-2.23, 0, 0], [0, -0.63, -0.04], [0, -0.03, -0.81]]}, {"site": "F2", "mean": -1.24, "tensor": [[-0.92, -0.02, -0.2], [-0.02, -0.92, -0.2], [-0.19, -0.19, -1.87]]}], "infrared_active_frequencies_cm-1": [41, 66, 76, 86, 94, 151, 168, 168, 185, 223, 245, 265, 376, 408, 456, 545, 559], "permittivity_that_each_adds": [0.55, 0.95, 0.34, 1.12, 0.25, 0.76, 0.02, 0.0, 0.0, 0.17, 0.55, 0.02, 0.0, 0.05, 0.61, 0.01, 0.34], "other_optical_frequencies_cm-1": [24, 39, 42, 66, 81, 89, 91, 93, 95, 102, 143, 146, 148, 148, 158, 159, 185, 196, 205, 211, 212, 240, 241, 245, 408, 456, 456, 457, 463, 464, 535, 536, 567, 585], "highest_polar_longitudinal_frequency_cm-1": 676}, "structure": {"origin_choice": 2, "cell": {"a": 7.994, "c": 6.478}, "sites": [["Cs", "2a", 0.75, 0.25, 0], ["Cs", "2c", 0.25, 0.25, 0.0618], ["Ti", "4e", 0, 0, 0.5], ["F", "8i", 0.25, 0.5047, 0.4389], ["F", "8j", 0.0369, 0.0369, 0.7848]], "relaxed_in": "r²SCAN+U (U = 1.4 eV on Ti)", "starting_structure": "a measured one from the Crystallography Open Database"}, "ground_state": {"method": "r²SCAN+U", "program": "dft", "energy_above_hull_meV_per_atom": 0, "magnetic_order": "antiferromagnetic"}, "notes_on_the_results": {"notes": ["Of the 5.75 that the ions add to the mean permittivity, 1.12 comes from the vibration at 86 cm⁻¹ (kinetic energy 53% Cs, 36% F and 11% Ti), 0.95 from that at 66 cm⁻¹ (60% Cs, 23% F and 18% Ti) and 0.76 from that at 151 cm⁻¹ (92% F). The lowest vibration that adds 0.1 or more is at 41 cm⁻¹ (93% Cs), and adds 0.55. The polar vibrations' mean frequency, weighted by what each adds and taken over inverse squares, is 83 cm⁻¹.", "The lowest optical vibration's kinetic energy is 63% F and 37% Cs, and the highest one's 100% F.", "The lowest vibration at Γ, at 24 cm⁻¹, is too near zero to tell whether the crystal would distort.", "The structure's symmetry forbids piezoelectricity.", "For comparison, the crystal was relaxed again and calculated wholly in PBEsol, with a U of 4 eV on Ti. Its volume there is 0.4% smaller. Its gap on the k-mesh is then 3.35 eV. That gives a mean electronic permittivity of 2.44 and a static one of 9.66, with the lowest vibration at 12 cm⁻¹. That relaxation, and any run in PBEsol with phonons or Berry phases, count in this record's times, but not in its values."]}, "run_times": {"this_property": ["r²SCAN+U finite-difference Γ-point phonons with their ground state (24 atoms, 48 k-points, spin-polarised): 6.4 min on 16 vCPUs (AMD EPYC).", "r²SCAN+U single point with Berry-phase polarisation, 16 runs (24 atoms, 80 k-points, spin-polarised): 17 to 87 s each on 16 vCPUs, summing to 10 min.", "HSE06 single point (24 atoms, 3×3×3 k-mesh, spin-polarised): 11 min on 16 vCPUs (Intel Xeon).", "HSE06 DFPT permittivity and Born charges with their ground state (24 atoms, 3×3×3 k-mesh, further k-points of its own for the field's response, spin-polarised): 4.2 min on 32 vCPUs (AMD EPYC).", "PBEsol+U single point, 4 runs (24 atoms, spin-polarised): from 8 s (3×3×3 k-mesh, light settings) to 54 s (24 k-points) on 4 vCPUs, summing to 1.9 min.", "PBEsol+U single point (24 atoms, 96 k-points, spin-polarised): 15 s on 16 vCPUs (Intel Xeon).", "PBEsol+U search for the lowest filling of the orbitals, 2 runs (24 atoms, 8 k-points, spin-polarised, light settings): 22 s to 1.9 min each on 4 vCPUs.", "PBEsol+U relaxation (24 atoms, 24 k-points, spin-polarised, 5 steps): 24 s on 4 vCPUs (AMD EPYC 9R45).", "PBEsol+U single point with band energies, 2 runs (24 atoms, 96 k-points, spin-polarised): 24 s (bands at 4 k-points) and 88 s (bands at 36 k-points) on 4 vCPUs (Intel Xeon).", "PBEsol+U DFPT Γ-point phonons, permittivity and Born charges with their ground state (24 atoms, 24 k-points, further k-points of its own for the field's response, spin-polarised): 1.8 min on 16 vCPUs (AMD EPYC).", "Together these used 11 vCPU-hours."]}}